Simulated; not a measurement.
{"formula": "SrLaAuSeS2", "space_group": "Cmcm", "property": "refractive index and optical absorption", "method": {"name": "r²SCAN+rVV10 by independent particles, moved to HSE06's gap, without excitons, local fields, phonons or spin–orbit coupling", "program": "dft", "known_error": "In our tests on 54 crystals with direct gaps over 1.2 eV, it missed the refractive index measured below the gap by 3% on average, while Abbe numbers were about a quarter too high, and absorption near the edge was often only half the measured."}, "notes": ["If p, d or f levels of Au form a band edge, spin–orbit coupling mixes them, which can shrink the spread between polarisations. r²SCAN+rVV10 misplaces the f levels of La, so the transitions from or to them are unreliable.", "The onsets share the error of HSE06's gap. In our tests on 150 semiconductors to which it gave 1 to 4 eV, HSE06 missed the measured gap by 0.3 eV on average, and was up to about 1 eV too narrow in ionic ones.", "The remaining notes are on the crystal's structure and ground state.", "The gap in r²SCAN+rVV10 is typically 20 to 30% too narrow, by our tests."], "caution": "Some of these results are doubtful; see the notes after them.", "values": {"refractive_index_at_long_wavelengths": 2.56, "electronic_permittivity": 6.57, "refractive_index_at_589_nm": 2.78, "refractive_index_at_589_nm_by_polarisation": {"along a": 2.82, "along b": 2.74, "along c": 2.78}, "birefringence_at_long_wavelengths": 0.048, "birefringence_at_589_nm": 0.075, "abbe_number": null, "onset_of_direct_absorption_at_1_per_μm_eV": 2.5, "onset_above_band_gap_eV": 0.07, "onset_of_direct_absorption_at_10_per_μm_eV": 3.26, "direct_absorption_at_589_nm_per_μm": 0, "efficiency_of_an_ideal_solar_cell_0.5_μm_thick_by_direct_absorption_percent": 12.1}, "structure": {"cell": {"a": 4.129, "b": 13.545, "c": 10.956}, "sites": [["Sr", "4c", 0, 0.2349, 0.25], ["La", "4a", 0, 0, 0], ["Au", "4c", 0, 0.5293, 0.25], ["Se", "4c", 0, 0.9037, 0.25], ["S", "8f", 0, 0.3589, 0.57]], "relaxed_in": "r²SCAN+rVV10", "starting_structure": "a calculated one from the Open Quantum Materials Database"}, "ground_state": {"method": "r²SCAN+rVV10", "program": "dft", "energy_above_hull_meV_per_atom": 104, "magnetic_order": "none"}, "notes_on_the_results": {"notes": ["Every transition is moved up by 0.52 eV, which makes the least direct gap 2.43 eV, as in HSE06. That is also its band gap.", "The transition across r²SCAN+rVV10's least direct gap, at Γ, is allowed: its Kane energy 2|p|²/m is 2.96 eV, as a mean over polarisations (5.1 along a, 0.00 along b and 3.8 along c). That is summed over the 2 transitions within about 0.03 eV of the lowest.", "Some polarisation reaches 1 per μm at 2.45 eV, and at 2.68 eV all of them do, a spread of 0.23 eV. By axis, it is first reached at 2.45 eV along a, 2.68 eV along b and 2.49 eV along c.", "Up to 9 eV, the mean ε₂, smoothed by 0.1 eV, has peaks of 10 at 4.3 eV and 7.8 at 7.8 eV.", "The mean index rises by 0.2517 from 656 to 486 nm, for an Abbe number of 7.1, which doesn't count, since the crystal absorbs at or near those wavelengths.", "Sunlight (AM1.5G) offers 7.1 mA/cm² above the band gap of 2.43 eV, of which a film 500 nm thick on a mirror, with no reflection at its front, absorbs 6.2. With only the radiative loss of a perfect absorber with that gap, a film's efficiency would be 12.1%.", "Spin–orbit coupling, which is left out, narrows the least direct gap by 0.05 eV, and may move the onsets by as much."]}, "run_times": {"this_property": ["HSE06 single point with band energies (12 atoms, 48 k-points, bands at 1 k-point): 24 s on 16 vCPUs (AMD EPYC).", "r²SCAN+rVV10 single point with independent-particle optics (12 atoms, 81 k-points, 158 bands, k·p interpolation between the k-points): 77 s on 4 vCPUs (AMD EPYC).", "r²SCAN+rVV10 single point with independent-particle optics (12 atoms, 81 k-points, 1 k-point for the optics, 56 empty bands): 33 s on 4 vCPUs (AMD EPYC).", "Together these used 14 vCPU-minutes."]}}